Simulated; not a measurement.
{"formula": "Ti2Ni2CuAl5", "space_group": "P4/mbm", "property": "plasma frequency and Fermi velocity", "method": {"name": "r²SCAN", "program": "The DFT code and BoltzTraP2 26.3.1", "known_error": "In our tests on 28 metals, its plasma frequencies missed the measured ones by 13% in the median and were mostly too high, most of all in the magnets Fe and FeSn, at 1.7 and 2.6 times the measured."}, "notes": ["BoltzTraP2 interpolated the bands from 195 irreducible k-points. The sums over the Fermi surface are at 300 K, without spin–orbit coupling. The plasma frequency is Drude's, unscreened. All electrons are taken to have one mean free path λ, which isn't calculated. Correlations that make electrons heavier are left out."], "structure": {"cell": {"a": 8.696, "c": 3.752}, "sites": [["Ti", "4g", 0.1819, 0.6819, 0], ["Ni", "4g", 0.3845, 0.8845, 0], ["Cu", "2a", 0, 0, 0], ["Al", "2c", 0, 0.5, 0.5], ["Al", "8j", 0.0617, 0.207, 0.5]], "relaxed_in": "r²SCAN", "starting_structure": "a calculated one from the Alexandria database"}, "values": {"plasma_frequency_eV": 2.67, "rms_fermi_velocity_1e5_m_per_s": 3.47, "resistivity_times_mean_free_path_1e-16_ohm_m2": 25.3, "lowest_plasma_frequency_eV": 2.62, "highest_plasma_frequency_eV": 2.76, "resistivity_times_mean_free_path_along_best_axis_1e-16_ohm_m2": 24.6, "resistivity_times_mean_free_path_along_worst_axis_1e-16_ohm_m2": 25.8}, "ground_state": {"method": "r²SCAN", "program": "dft", "energy_above_hull_meV_per_atom": 98, "magnetic_order": "none"}, "notes_on_the_results": {"notes": ["The plasma frequency is 2.62 eV in the ab plane and 2.76 along c, with a root mean square of 2.67. On their own k-mesh, these sums have 0.32 states per eV and atom at the Fermi level.", "The resistivity times λ is 25.8 × 10⁻¹⁶ Ω m² in the ab plane and 24.6 along c, with a harmonic mean of 25.3."]}, "run_times": {"this_property": ["r²SCAN single point with band energies, 5 runs (20 atoms, 192 k-points): from 18 s (bands at 40 k-points) to 43 s (bands at 320 k-points) on 16 vCPUs (Intel Xeon), summing to 2.4 min.", "BoltzTraP2, band interpolation and Boltzmann transport, 3 runs (20 atoms): from 2 s (10 bands, 90 irreducible k-points) to 4 s (9 bands, 195 irreducible k-points) on 4 vCPUs (Intel Xeon), summing to 9 s.", "Together these used 39 vCPU-minutes."]}}